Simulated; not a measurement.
{"formula": "Y2MnNi2", "space_group": "Immm", "property": "Bader charges", "method": {"name": "r²SCAN, with Bader's analysis of the density", "program": "our DFT code", "known_error": "In our tests on over 100 crystals, our DFT code's and VASP's mean charges of an element differed by 0.01 e in the median, and by about 0.3 e at most, in perchlorates, where our DFT code's match a calculation with all the electrons."}, "notes": ["A Bader charge is not an oxidation state: in a salt it's usually smaller, and in an alloy it also counts how the atoms share the space.", "Our own script averages the atoms' charges, and gives any maximum of the density on a bond between two like atoms of a non-metal or metalloid to those atoms.", "Electrons between the atoms, as in an electride, count as an atom's unless the density has a maximum there.", "The remaining notes are on the crystal's structure and ground state.", "r²SCAN can give a metal moments that are too large, or that the real one lacks, and can choose the wrong order."], "caution": "The crystal's structure or ground state is in some doubt; see the notes after the results.", "values": {"mean_charges_e": {"Y": 1.49, "Mn": -0.22, "Ni": -1.38}, "mean_basin_volumes_Å3": {"Y": 16.4, "Mn": 19.2, "Ni": 21.1}}, "structure": {"cell": {"a": 4.141, "b": 5.454, "c": 8.345}, "sites": [["Y", "4i", 0, 0, 0.2974], ["Mn", "2b", 0, 0.5, 0.5], ["Ni", "4g", 0, 0.2675, 0]], "relaxed_in": "r²SCAN", "starting_structure": "a calculated one from the Alexandria database"}, "ground_state": {"method": "r²SCAN", "program": "our DFT code", "energy_above_hull_meV_per_atom": 8, "magnetic_order": "antiferromagnetic"}, "notes_on_the_results": {"notes": ["The remaining notes are on the crystal's structure and ground state.", "In its magnetic order, a distortion strains the crystal by up to 1.9% and shifts atoms by up to 0.01 Å, which is averaged out in the structure that is given."]}, "run_times": {"this_property": ["Our DFT code, r²SCAN single point with Bader charges (10 atoms, 540 k-points, spin-polarised): 38 s on 16 vCPUs (AMD EPYC)."]}}